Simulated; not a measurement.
{"formula": "AuTeI", "space_group": "P2_1/c", "property": "infrared spectrum", "method": {"name": "r²SCAN+rVV10, from the harmonic vibrations at Γ and the Born charges, with the response to a field in r²SCAN", "program": "dft", "known_error": "In our tests of r²SCAN on 200 measured infrared and Raman lines of 41 crystals, half of the frequencies were within 1.6% and nine in ten within 7%, soft ones worst, but no intensity was compared with a measurement."}, "notes": ["By symmetry, the optical modes are 9Ag + 9Bg, seen in Raman spectra alone; and 8Au + 7Bu, seen in infrared spectra alone.", "Only a few kinds of bond are examined in naming a mode's motion, so it may also stretch others.", "The lines are at their harmonic, transverse frequencies. Stability away from Γ wasn't calculated. Intensities are areas, averaged over directions and for a mole of the formula as it's written. A relative one has the largest as 100, and is null where symmetry forbids the line. Brackets give the direction of the field that is absorbed. Only the main shares of the kinetic energy are given.", "The values leave out spin–orbit coupling.", "The remaining notes are on the crystal's structure and ground state.", "With spin–orbit coupling a gap in r²SCAN+rVV10 is usually too narrow, so it needn't be nearer the real one than the gap without."], "caution": "The crystal's structure or ground state is in some doubt; see the notes after the results.", "structure": {"cell": {"a": 7.282, "b": 7.672, "c": 7.309, "beta": 105.5}, "sites": [["Au", "4e", 0.0312, 0.1372, 0.2663], ["Te", "4e", 0.1764, 0.634, 0.9862], ["I", "4e", 0.3214, 0.0899, 0.1063]], "relaxed_in": "r²SCAN+rVV10", "starting_structure": "a measured one from the Crystallography Open Database"}, "values": {"infrared_active_lines": 15, "strongest_line_cm-1": 129, "its_intensity_km_per_mol": 73.2, "total_intensity_km_per_mol": 145, "highest_polar_longitudinal_frequency_cm-1": 184, "lines": [{"frequency_cm-1": 40, "symmetry": "Ag", "relative_intensity": null, "raman_active": true, "kinetic_energy": "Au 49%, I 29%, Te 22%"}, {"frequency_cm-1": 42, "symmetry": "Au (∥ b)", "relative_intensity": 5, "raman_active": false, "kinetic_energy": "Au 53%, I 26%, Te 21%"}, {"frequency_cm-1": 51, "symmetry": "Ag", "relative_intensity": null, "raman_active": true, "kinetic_energy": "Au 62%, I 30%"}, {"frequency_cm-1": 53, "symmetry": "Bg", "relative_intensity": null, "raman_active": true, "kinetic_energy": "I 72%, Au 16%"}, {"frequency_cm-1": 54, "symmetry": "Au (∥ b)", "relative_intensity": 23, "raman_active": false, "kinetic_energy": "I 80%"}, {"frequency_cm-1": 55, "symmetry": "Bg", "relative_intensity": null, "raman_active": true, "kinetic_energy": "Au 53%, I 35%"}, {"frequency_cm-1": 55, "symmetry": "Bu (⊥ b)", "relative_intensity": 6, "raman_active": false, "kinetic_energy": "I 94%"}, {"frequency_cm-1": 57, "symmetry": "Ag", "relative_intensity": null, "raman_active": true, "kinetic_energy": "I 58%, Au 23%, Te 19%"}, {"frequency_cm-1": 58, "symmetry": "Bg", "relative_intensity": null, "raman_active": true, "kinetic_energy": "I 90%"}, {"frequency_cm-1": 59, "symmetry": "Ag", "relative_intensity": null, "raman_active": true, "kinetic_energy": "I 60%, Au 31%"}, {"frequency_cm-1": 59, "symmetry": "Au (∥ b)", "relative_intensity": 12, "raman_active": false, "kinetic_energy": "I 61%, Au 37%"}, {"frequency_cm-1": 61, "symmetry": "Bu (⊥ b)", "relative_intensity": 23, "raman_active": false, "kinetic_energy": "I 72%, Au 20%"}, {"frequency_cm-1": 62, "symmetry": "Ag", "relative_intensity": null, "raman_active": true, "kinetic_energy": "I 45%, Au 36%, Te 19%"}, {"frequency_cm-1": 69, "symmetry": "Au (∥ b)", "relative_intensity": 0, "raman_active": false, "kinetic_energy": "Au 46%, I 39%, Te 15%"}, {"frequency_cm-1": 75, "symmetry": "Bu (⊥ b)", "relative_intensity": 0, "raman_active": false, "kinetic_energy": "Au 78%, Te 17%"}, {"frequency_cm-1": 78, "symmetry": "Bg", "relative_intensity": null, "raman_active": true, "kinetic_energy": "Au 75%, I 17%"}, {"frequency_cm-1": 80, "symmetry": "Bg", "relative_intensity": null, "raman_active": true, "kinetic_energy": "Au 51%, Te 30%, I 19%"}, {"frequency_cm-1": 117, "symmetry": "Au (∥ b)", "relative_intensity": 4, "raman_active": false, "kinetic_energy": "Te 79%, I 20%"}, {"frequency_cm-1": 122, "symmetry": "Ag", "relative_intensity": null, "raman_active": true, "kinetic_energy": "Te 77%, I 20%", "motion": "stretches Au–Te"}, {"frequency_cm-1": 124, "symmetry": "Bu (⊥ b)", "relative_intensity": 5, "raman_active": false, "kinetic_energy": "Te 85%", "motion": "stretches Au–Te"}, {"frequency_cm-1": 124, "symmetry": "Bg", "relative_intensity": null, "raman_active": true, "kinetic_energy": "Te 87%", "motion": "stretches Au–Te"}, {"frequency_cm-1": 129, "symmetry": "Bu (⊥ b)", "relative_intensity": 100, "raman_active": false, "kinetic_energy": "I 54%, Te 43%"}, {"frequency_cm-1": 135, "symmetry": "Au (∥ b)", "relative_intensity": 6, "raman_active": false, "kinetic_energy": "Te 57%, I 33%"}, {"frequency_cm-1": 137, "symmetry": "Bg", "relative_intensity": null, "raman_active": true, "kinetic_energy": "Te 58%, I 40%"}, {"frequency_cm-1": 138, "symmetry": "Ag", "relative_intensity": null, "raman_active": true, "kinetic_energy": "Te 58%, I 40%"}, {"frequency_cm-1": 169, "symmetry": "Bu (⊥ b)", "relative_intensity": 3, "raman_active": false, "kinetic_energy": "Au 54%, Te 42%", "motion": "stretches Au–Te"}, {"frequency_cm-1": 169, "symmetry": "Au (∥ b)", "relative_intensity": 0, "raman_active": false, "kinetic_energy": "Au 55%, Te 37%", "motion": "stretches Au–Te"}, {"frequency_cm-1": 170, "symmetry": "Bg", "relative_intensity": null, "raman_active": true, "kinetic_energy": "Te 52%, Au 47%", "motion": "stretches Au–Te"}, {"frequency_cm-1": 170, "symmetry": "Ag", "relative_intensity": null, "raman_active": true, "kinetic_energy": "Te 54%, Au 45%", "motion": "stretches Au–Te"}, {"frequency_cm-1": 179, "symmetry": "Au (∥ b)", "relative_intensity": 7, "raman_active": false, "kinetic_energy": "Te 51%, Au 44%", "motion": "stretches Au–Te"}, {"frequency_cm-1": 181, "symmetry": "Ag", "relative_intensity": null, "raman_active": true, "kinetic_energy": "Au 49%, Te 35%, I 16%", "motion": "stretches Au–Te and Au–I"}, {"frequency_cm-1": 183, "symmetry": "Bg", "relative_intensity": null, "raman_active": true, "kinetic_energy": "Au 42%, Te 39%, I 19%", "motion": "stretches Au–Te and Au–I"}, {"frequency_cm-1": 184, "symmetry": "Bu (⊥ b)", "relative_intensity": 1, "raman_active": false, "kinetic_energy": "Au 49%, Te 46%", "motion": "stretches Au–Te"}]}, "ground_state": {"method": "r²SCAN+rVV10", "program": "dft", "energy_above_hull_meV_per_atom": 0, "magnetic_order": "none"}, "notes_on_the_results": {"notes": ["The Born charges, as means over directions and each element's atoms, are 0.63 for Au, 1.04 for Te and −1.67 for I. A line's dipole needn't follow from the mean Born charges, since their principal values run from −0.39 to 2.39 for Te and from −2.57 to −0.58 for I.", "The remaining notes are on the crystal's structure and ground state.", "In our tests on compounds of Rh, Ir, Pd, Pt or Au with oxygen or a halogen, so narrow a gap in r²SCAN+rVV10 was typically 45 to 65% narrower than HSE06's, which may itself be too wide."]}, "run_times": {"this_property": ["r²SCAN+rVV10 finite-difference Γ-point phonons with their ground state (12 atoms, 60 k-points): 3.5 min on 16 vCPUs (Intel Xeon).", "r²SCAN DFPT permittivity and Born charges with their ground state (12 atoms, 60 k-points, further k-points of its own for the field's response): 2.4 min on 16 vCPUs (Intel Xeon).", "Together these used 95 vCPU-minutes."]}}